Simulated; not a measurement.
{"material": "amorphous BTmO₃ on GaN", "family": "amorphous insulators on GaN and silicon carbide", "design": {"channel": "GaN", "host": "B", "guest": "Tm", "share": 0.5, "nitrogen": 0}, "what": "one periodic stack of amorphous BTmO₃ and GaN(0001), with two interfaces", "formula": "Ga120Tm24B24H18N120O81", "method": "Quenched from the melt with the learned potential PET-MAD, and partly relaxed in r²SCAN (our DFT code) with the channel's inner planes held. The barriers use this stack's line-up, HSE06 edges for the channel, and dielectric-dependent PBE0 edges for the vibrating glass. The channel is two mirrored halves, whose backs are capped with hydrogen and face each other across a gap.", "check_against_measurements": {"summary": "Barriers for holes were compared with 18 photoemission values from three groups, mostly of simple oxides on GaN. A change of insulator within one group's values was 0.63 eV off, against 1.03 eV for predicting no change, but among the metal oxides alone it was hardly better than predicting no change. Barriers for electrons failed the same check (1.6 eV off, no better than no change), and oxynitrides, the interface's own dipole and the other properties are unchecked.", "properties": {"barrier for holes": {"bar": "missed, with an error in a change of 0.63 eV, where 0.5 was allowed and predicting no change gives 1.03", "least_change_taken_as_resolved": "0.65 eV"}}, "failed": {"barrier for electrons": "an error in a change of 1.63 eV, against a bar of 0.50 and 1.60 for predicting no change"}}, "known_limit": "Against 12 measured cases on GaN and SiC, ten of this method's conduction edges were within about 0.8 eV, as often high as low. MgO's was about 3 eV too low, and that of an oxide of Al and Ti 1.5 eV too high. So a change in the barrier for electrons between insulators was no better than predicting none. Where our DFT code holds a lanthanide's 4f shell in the core, it uses pslibrary's PAW files with an added f projector. That projector was set by agreement with VASP, so a repeat in VASP isn't wholly independent.", "caveats": ["The learned potential treated Tm as Lu. DFT has Tm with its 4f shell in the core, so the edges leave out any 4f levels.", "By our own rule, a cell is partly crystallised if its cations' strongest Bragg peak is over half a perfect crystal's. Glassy ones have 0.15 to 0.4 of it, and some lie between.", "The hybrid's gaps of these glasses can miss those of real films by about 2 eV either way. Silica's is 9.9 eV against a measured 8.9 (Afanas'ev and Stesmans, 2000), and MgO's barriers on GaN are 2.3 eV for holes and 0.1 for electrons, against a measured 1.2 and 2.8 (Supardan and colleagues, 2019)."], "quench_ps": 13.8, "partly_crystallised": false, "strongest_bragg_peak_of_the_cations": 0.137, "barriers_ev": {"electrons": 3.333, "holes": 0.965}, "r2scan_gap_at_one_k_point_ev": 1.892, "largest_force_left_ev_angstrom": 0.106, "structure_from_learned_potential": {"lattice_angstrom": [[9.567, 5.524, 0.0], [-9.567, 5.524, 0.0], [0.0, 0.0, 45.756]], "sites_fractional": [["Ga", 0.9968, 0.5027, 0.6118], ["Ga", 0.1628, 0.8397, 0.6152], ["Ga", 0.9878, 0.9981, 0.6123], ["Ga", 0.1539, 0.3352, 0.6142], ["Ga", 0.3263, 0.6664, 0.6127], ["Ga", 0.3306, 0.1693, 0.6096], ["Ga", 0.4917, 0.4937, 0.6109], ["Ga", 0.6613, 0.8315, 0.607], ["Ga", 0.4993, 0.0008, 0.6132], ["Ga", 0.6643, 0.3315, 0.6126], ["Ga", 0.8263, 0.667, 0.6164], ["Ga", 0.828, 0.1669, 0.6095], ["N", 0.1629, 0.6725, 0.5995], ["N", 0.332, 0.0008, 0.5998], ["N", 0.1576, 0.1676, 0.6003], ["N", 0.3247, 0.4968, 0.5996], ["N", 0.4928, 0.8327, 0.5987], ["N", 0.5, 0.3336, 0.5977], ["N", 0.6598, 0.6599, 0.5984], ["N", 0.8275, 0.0014, 0.5963], ["N", 0.6604, 0.1649, 0.597], ["N", 0.8291, 0.5025, 0.6002], ["N", 0.9929, 0.8333, 0.6001], ["N", 0.9932, 0.3353, 0.5977], ["Ga", 0.1662, 0.6679, 0.5567], ["Ga", 0.3331, 0.9991, 0.5566], ["Ga", 0.1646, 0.167, 0.5566], ["Ga", 0.3318, 0.4995, 0.5565], ["Ga", 0.4981, 0.8336, 0.5558], ["Ga", 0.5011, 0.3336, 0.5555], ["Ga", 0.6669, 0.6646, 0.5559], ["Ga", 0.8337, 0.0009, 0.5547], ["Ga", 0.6655, 0.1664, 0.5554], ["Ga", 0.8327, 0.5007, 0.557], ["Ga", 0.9989, 0.8326, 0.5572], ["Ga", 0.9997, 0.334, 0.5556], ["N", 0.0, 0.5, 0.5425], ["N", 0.1667, 0.8333, 0.5425], ["N", 0.0, 0.0, 0.5425], ["N", 0.1667, 0.3333, 0.5425], ["N", 0.3333, 0.6667, 0.5425], ["N", 0.3333, 0.1667, 0.5425], ["N", 0.5, 0.5, 0.5425], ["N", 0.6667, 0.8333, 0.5425], ["N", 0.5, 0.0, 0.5425], ["N", 0.6667, 0.3333, 0.5425], ["N", 0.8333, 0.6667, 0.5425], ["N", 0.8333, 0.1667, 0.5425], ["Ga", 0.0, 0.5, 0.4997], ["Ga", 0.1667, 0.8333, 0.4997], ["Ga", 0.0, 0.0, 0.4997], ["Ga", 0.1667, 0.3333, 0.4997], ["Ga", 0.3333, 0.6667, 0.4997], ["Ga", 0.3333, 0.1667, 0.4997], ["Ga", 0.5, 0.5, 0.4997], ["Ga", 0.6667, 0.8333, 0.4997], ["Ga", 0.5, 0.0, 0.4997], ["Ga", 0.6667, 0.3333, 0.4997], ["Ga", 0.8333, 0.6667, 0.4997], ["Ga", 0.8333, 0.1667, 0.4997], ["N", 0.1667, 0.6667, 0.4857], ["N", 0.3333, 1.0, 0.4857], ["N", 0.1667, 0.1667, 0.4857], ["N", 0.3333, 0.5, 0.4857], ["N", 0.5, 0.8333, 0.4857], ["N", 0.5, 0.3333, 0.4857], ["N", 0.6667, 0.6667, 0.4857], ["N", 0.8333, 1.0, 0.4857], ["N", 0.6667, 0.1667, 0.4857], ["N", 0.8333, 0.5, 0.4857], ["N", 0.0, 0.8333, 0.4857], ["N", 1.0, 0.3333, 0.4857], ["Ga", 0.1667, 0.6667, 0.4429], ["Ga", 0.3333, 1.0, 0.4429], ["Ga", 0.1667, 0.1667, 0.4429], ["Ga", 0.3333, 0.5, 0.4429], ["Ga", 0.5, 0.8333, 0.4429], ["Ga", 0.5, 0.3333, 0.4429], ["Ga", 0.6667, 0.6667, 0.4429], ["Ga", 0.8333, 1.0, 0.4429], ["Ga", 0.6667, 0.1667, 0.4429], ["Ga", 0.8333, 0.5, 0.4429], ["Ga", 0.0, 0.8333, 0.4429], ["Ga", 1.0, 0.3333, 0.4429], ["N", 0.0, 0.5, 0.4289], ["N", 0.1667, 0.8333, 0.4289], ["N", 0.0, 0.0, 0.4289], ["N", 0.1667, 0.3333, 0.4289], ["N", 0.3333, 0.6667, 0.4289], ["N", 0.3333, 0.1667, 0.4289], ["N", 0.5, 0.5, 0.4289], ["N", 0.6667, 0.8333, 0.4289], ["N", 0.5, 0.0, 0.4289], ["N", 0.6667, 0.3333, 0.4289], ["N", 0.8333, 0.6667, 0.4289], ["N", 0.8333, 0.1667, 0.4289], ["Ga", 0.0, 0.5, 0.3862], ["Ga", 0.1667, 0.8333, 0.3862], ["Ga", 0.0, 0.0, 0.3862], ["Ga", 0.1667, 0.3333, 0.3862], ["Ga", 0.3333, 0.6667, 0.3862], ["Ga", 0.3333, 0.1667, 0.3862], ["Ga", 0.5, 0.5, 0.3862], ["Ga", 0.6667, 0.8333, 0.3862], ["Ga", 0.5, 0.0, 0.3862], ["Ga", 0.6667, 0.3333, 0.3862], ["Ga", 0.8333, 0.6667, 0.3862], ["Ga", 0.8333, 0.1667, 0.3862], ["N", 0.1667, 0.6667, 0.3722], ["N", 0.3333, 1.0, 0.3722], ["N", 0.1667, 0.1667, 0.3722], ["N", 0.3333, 0.5, 0.3722], ["N", 0.5, 0.8333, 0.3722], ["N", 0.5, 0.3333, 0.3722], ["N", 0.6667, 0.6667, 0.3722], ["N", 0.8333, 1.0, 0.3722], ["N", 0.6667, 0.1667, 0.3722], ["N", 0.8333, 0.5, 0.3722], ["N", 0.0, 0.8333, 0.3722], ["N", 1.0, 0.3333, 0.3722], ["H", 0.3333, 1.0, 0.3499], ["H", 0.1667, 0.1667, 0.3499], ["H", 0.3333, 0.5, 0.3499], ["H", 0.5, 0.8333, 0.3499], ["H", 0.6667, 0.6667, 0.3499], ["H", 0.6667, 0.1667, 0.3499], ["H", 0.8333, 0.5, 0.3499], ["H", 0.0, 0.8333, 0.3499], ["H", 1.0, 0.3333, 0.3499], ["Ga", 0.0045, 0.5027, 0.0013], ["Ga", 0.1759, 0.8368, 0.9981], ["Ga", 0.0136, 0.0021, 0.9973], ["Ga", 0.1765, 0.3388, 0.001], ["Ga", 0.3396, 0.6723, 0.0023], ["Ga", 0.3454, 0.1691, 0.9986], ["Ga", 0.5002, 0.4991, 0.9998], ["Ga", 0.6716, 0.8327, 0.9988], ["Ga", 0.503, 0.9956, 0.0013], ["Ga", 0.671, 0.3377, 0.0016], ["Ga", 0.8369, 0.6671, 0.0003], ["Ga", 0.839, 0.1658, 0.0077], ["N", 0.17, 0.6692, 0.0147], ["N", 0.3396, 0.0028, 0.0143], ["N", 0.1777, 0.1711, 0.0124], ["N", 0.3385, 0.5054, 0.0153], ["N", 0.5092, 0.8342, 0.0155], ["N", 0.5044, 0.3354, 0.0145], ["N", 0.6682, 0.6652, 0.0136], ["N", 0.8428, 0.0001, 0.0135], ["N", 0.6708, 0.1673, 0.0136], ["N", 0.8367, 0.4999, 0.0148], ["N", 0.0076, 0.8337, 0.0133], ["N", 0.0059, 0.334, 0.0143], ["Ga", 0.1674, 0.6682, 0.0569], ["Ga", 0.333, 0.0001, 0.0566], ["Ga", 0.1682, 0.1666, 0.0559], ["Ga", 0.3347, 0.5012, 0.0573], ["Ga", 0.5015, 0.8331, 0.0574], ["Ga", 0.4995, 0.3335, 0.0569], ["Ga", 0.6664, 0.6661, 0.0563], ["Ga", 0.8345, 0.9973, 0.0571], ["Ga", 0.6653, 0.1665, 0.0576], ["Ga", 0.8338, 0.5007, 0.0571], ["Ga", 0.0017, 0.8333, 0.056], ["Ga", 0.0027, 0.3354, 0.0578], ["N", 0.0, 0.5, 0.0707], ["N", 0.1667, 0.8333, 0.0707], ["N", 0.0, 0.0, 0.0707], ["N", 0.1667, 0.3333, 0.0707], ["N", 0.3333, 0.6667, 0.0707], ["N", 0.3333, 0.1667, 0.0707], ["N", 0.5, 0.5, 0.0707], ["N", 0.6667, 0.8333, 0.0707], ["N", 0.5, 0.0, 0.0707], ["N", 0.6667, 0.3333, 0.0707], ["N", 0.8333, 0.6667, 0.0707], ["N", 0.8333, 0.1667, 0.0707], ["Ga", 0.0, 0.5, 0.1135], ["Ga", 0.1667, 0.8333, 0.1135], ["Ga", 0.0, 0.0, 0.1135], ["Ga", 0.1667, 0.3333, 0.1135], ["Ga", 0.3333, 0.6667, 0.1135], ["Ga", 0.3333, 0.1667, 0.1135], ["Ga", 0.5, 0.5, 0.1135], ["Ga", 0.6667, 0.8333, 0.1135], ["Ga", 0.5, 0.0, 0.1135], ["Ga", 0.6667, 0.3333, 0.1135], ["Ga", 0.8333, 0.6667, 0.1135], ["Ga", 0.8333, 0.1667, 0.1135], ["N", 0.1667, 0.6667, 0.1275], ["N", 0.3333, 1.0, 0.1275], ["N", 0.1667, 0.1667, 0.1275], ["N", 0.3333, 0.5, 0.1275], ["N", 0.5, 0.8333, 0.1275], ["N", 0.5, 0.3333, 0.1275], ["N", 0.6667, 0.6667, 0.1275], ["N", 0.8333, 1.0, 0.1275], ["N", 0.6667, 0.1667, 0.1275], ["N", 0.8333, 0.5, 0.1275], ["N", 0.0, 0.8333, 0.1275], ["N", 1.0, 0.3333, 0.1275], ["Ga", 0.1667, 0.6667, 0.1703], ["Ga", 0.3333, 1.0, 0.1703], ["Ga", 0.1667, 0.1667, 0.1703], ["Ga", 0.3333, 0.5, 0.1703], ["Ga", 0.5, 0.8333, 0.1703], ["Ga", 0.5, 0.3333, 0.1703], ["Ga", 0.6667, 0.6667, 0.1703], ["Ga", 0.8333, 1.0, 0.1703], ["Ga", 0.6667, 0.1667, 0.1703], ["Ga", 0.8333, 0.5, 0.1703], ["Ga", 0.0, 0.8333, 0.1703], ["Ga", 1.0, 0.3333, 0.1703], ["N", 0.0, 0.5, 0.1843], ["N", 0.1667, 0.8333, 0.1843], ["N", 0.0, 0.0, 0.1843], ["N", 0.1667, 0.3333, 0.1843], ["N", 0.3333, 0.6667, 0.1843], ["N", 0.3333, 0.1667, 0.1843], ["N", 0.5, 0.5, 0.1843], ["N", 0.6667, 0.8333, 0.1843], ["N", 0.5, 0.0, 0.1843], ["N", 0.6667, 0.3333, 0.1843], ["N", 0.8333, 0.6667, 0.1843], ["N", 0.8333, 0.1667, 0.1843], ["Ga", 0.0, 0.5, 0.227], ["Ga", 0.1667, 0.8333, 0.227], ["Ga", 0.0, 0.0, 0.227], ["Ga", 0.1667, 0.3333, 0.227], ["Ga", 0.3333, 0.6667, 0.227], ["Ga", 0.3333, 0.1667, 0.227], ["Ga", 0.5, 0.5, 0.227], ["Ga", 0.6667, 0.8333, 0.227], ["Ga", 0.5, 0.0, 0.227], ["Ga", 0.6667, 0.3333, 0.227], ["Ga", 0.8333, 0.6667, 0.227], ["Ga", 0.8333, 0.1667, 0.227], ["N", 0.1667, 0.6667, 0.241], ["N", 0.3333, 1.0, 0.241], ["N", 0.1667, 0.1667, 0.241], ["N", 0.3333, 0.5, 0.241], ["N", 0.5, 0.8333, 0.241], ["N", 0.5, 0.3333, 0.241], ["N", 0.6667, 0.6667, 0.241], ["N", 0.8333, 1.0, 0.241], ["N", 0.6667, 0.1667, 0.241], ["N", 0.8333, 0.5, 0.241], ["N", 0.0, 0.8333, 0.241], ["N", 1.0, 0.3333, 0.241], ["H", 0.3333, 1.0, 0.2633], ["H", 0.1667, 0.1667, 0.2633], ["H", 0.3333, 0.5, 0.2633], ["H", 0.5, 0.8333, 0.2633], ["H", 0.6667, 0.6667, 0.2633], ["H", 0.6667, 0.1667, 0.2633], ["H", 0.8333, 0.5, 0.2633], ["H", 0.0, 0.8333, 0.2633], ["H", 1.0, 0.3333, 0.2633], ["O", 0.8065, 0.9455, 0.906], ["O", 0.0779, 0.1261, 0.8672], ["Tm", 0.8699, 0.8435, 0.9353], ["O", 0.7282, 0.1388, 0.9052], ["O", 0.9297, 0.9993, 0.6513], ["B", 0.6739, 0.2215, 0.9078], ["Tm", 0.859, 0.5219, 0.9335], ["O", 0.1619, 0.8667, 0.6548], ["O", 0.2999, 0.6616, 0.7866], ["B", 0.6724, 0.1661, 0.6539], ["O", 0.1298, 0.3013, 0.8177], ["O", 0.8279, 0.6567, 0.9606], ["O", 0.4151, 0.0121, 0.7107], ["Tm", 0.2503, 0.6311, 0.7408], ["O", 0.4201, 0.1974, 0.8184], ["O", 0.3201, 0.4824, 0.745], ["B", 0.334, 0.4375, 0.9478], ["O", 0.4938, 0.9581, 0.962], ["O", 0.9053, 0.7776, 0.7831], ["O", 0.092, 0.4922, 0.8323], ["O", 0.1062, 0.0821, 0.8026], ["O", 0.3235, 0.289, 0.8689], ["Tm", 0.8263, 0.6043, 0.8178], ["B", 0.5493, 0.9875, 0.8418], ["Tm", 0.5564, 0.0104, 0.7847], ["B", 0.0117, 0.5728, 0.7666], ["O", 0.7308, 0.3559, 0.8967], ["B", 0.3566, 0.8408, 0.9519], ["O", 0.3375, 0.7038, 0.9622], ["O", 0.4756, 0.4605, 0.6525], ["O", 0.589, 0.5211, 0.86], ["O", 0.3985, 0.1691, 0.9588], ["O", 0.3804, 0.3284, 0.7815], ["Tm", 0.5526, 0.3041, 0.8571], ["O", 0.6436, 0.8554, 0.7944], ["O", 0.2026, 0.3857, 0.9615], ["O", 0.6226, 0.5486, 0.7146], ["O", 0.0632, 0.8659, 0.7084], ["O", 0.5249, 0.7377, 0.8953], ["B", 0.6503, 0.8397, 0.7643], ["O", 0.9724, 0.944, 0.7463], ["O", 0.3696, 0.8455, 0.9199], ["O", 0.4541, 0.7197, 0.697], ["O", 0.5423, 0.1728, 0.9221], ["O", 0.4307, 0.5398, 0.8275], ["Tm", 0.8445, 0.2895, 0.8066], ["O", 0.999, 0.3768, 0.6949], ["B", 0.5323, 0.2284, 0.9487], ["B", 0.0017, 0.7549, 0.8815], ["B", 0.0829, 0.3624, 0.8417], ["O", 0.5768, 0.4383, 0.8123], ["O", 0.7124, 0.2074, 0.7704], ["B", 0.3327, 0.6877, 0.6804], ["O", 0.6814, 0.8227, 0.6465], ["O", 0.7848, 0.9075, 0.8372], ["Tm", 0.2191, 0.0472, 0.8456], ["O", 0.6568, 0.3303, 0.9605], ["B", 0.6995, 0.4824, 0.7189], ["O", 0.7654, 0.3963, 0.8363], ["B", 0.4694, 0.788, 0.8755], ["B", 0.1879, 0.2582, 0.869], ["Tm", 0.5795, 0.9555, 0.7028], ["B", 0.7987, 0.912, 0.6622], ["Tm", 0.2928, 0.468, 0.792], ["O", 0.0348, 0.9932, 0.9586], ["O", 0.731, 0.7911, 0.7527], ["B", 0.5603, 0.5469, 0.8303], ["O", 0.676, 0.6793, 0.8176], ["Tm", 0.4227, 0.3623, 0.7358], ["O", 0.1728, 0.8733, 0.8178], ["B", 0.3953, 0.3267, 0.6646], ["Tm", 0.6035, 0.6546, 0.6794], ["Tm", 0.9298, 0.4563, 0.8675], ["Tm", 0.94, 0.1596, 0.6869], ["B", 0.0278, 0.9608, 0.7184], ["O", 0.9681, 0.6703, 0.8559], ["O", 0.552, 0.032, 0.6544], ["O", 0.662, 0.1037, 0.8305], ["O", 0.2225, 0.6837, 0.6949], ["Tm", 0.179, 0.5494, 0.9344], ["O", 0.3424, 0.6615, 0.6519], ["O", 0.2979, 0.109, 0.7358], ["O", 0.3589, 0.3034, 0.6925], ["O", 0.6953, 0.8458, 0.9593], ["Tm", 0.2385, 0.7232, 0.825], ["O", 0.1241, 0.8827, 0.8829], ["B", 0.4549, 0.3152, 0.8032], ["O", 0.8369, 0.5319, 0.7116], ["O", 0.821, 0.6677, 0.6567], ["Tm", 0.8451, 0.0608, 0.8688], ["O", 0.5769, 0.8853, 0.7483], ["O", 0.0313, 0.5424, 0.906], ["O", 0.7606, 0.1456, 0.7092], ["O", 0.6263, 0.3534, 0.7319], ["O", 0.3465, 0.6983, 0.8627], ["O", 0.9095, 0.7076, 0.9045], ["O", 0.4377, 0.9165, 0.8242], ["O", 0.9239, 0.1464, 0.7934], ["Tm", 0.6162, 0.9179, 0.9254], ["Tm", 0.4033, 0.5258, 0.8761], ["B", 0.043, 0.4152, 0.6671], ["O", 0.8, 0.1672, 0.6503], ["Tm", 0.8174, 0.3313, 0.732], ["O", 0.3239, 0.4746, 0.9198], ["O", 0.6636, 0.2839, 0.6517], ["O", 0.0181, 0.5108, 0.6525], ["O", 0.9994, 0.4959, 0.9616], ["O", 0.0327, 0.4731, 0.752], ["B", 0.3697, 0.0371, 0.737], ["B", 0.8654, 0.8308, 0.7616], ["B", 0.7052, 0.8172, 0.8176], ["O", 0.0745, 0.0823, 0.7035], ["O", 0.4534, 0.4614, 0.9607], ["O", 0.902, 0.5154, 0.786], ["O", 0.5596, 0.93, 0.8681], ["O", 0.3413, 0.2016, 0.6491], ["O", 0.7686, 0.9142, 0.691], ["O", 0.1711, 0.3779, 0.8675], ["B", 0.0442, 0.1629, 0.8036], ["O", 0.2334, 0.8543, 0.9589], ["O", 0.3965, 0.0929, 0.8733], ["Tm", 0.1418, 0.9276, 0.7767], ["O", 0.937, 0.2724, 0.8502], ["Tm", 0.0032, 0.6808, 0.6813], ["Tm", 0.2522, 0.0487, 0.6867], ["Tm", 0.3057, 0.994, 0.9136], ["O", 0.102, 0.7096, 0.7606], ["O", 0.3702, 0.9772, 0.763], ["O", 0.1001, 0.3386, 0.6537]]}, "structure_after_r2scan": {"lattice_angstrom": [[9.567, 5.524, 0.0], [-9.567, 5.524, 0.0], [0.0, 0.0, 45.756]], "sites_fractional": [["Ga", 0.9978, 0.5008, 0.6124], ["Ga", 0.1637, 0.8383, 0.6158], ["Ga", 0.9888, 0.9968, 0.6126], ["Ga", 0.1552, 0.3338, 0.6145], ["Ga", 0.3273, 0.6653, 0.6129], ["Ga", 0.3308, 0.1678, 0.6098], ["Ga", 0.4925, 0.4925, 0.6116], ["Ga", 0.6621, 0.8299, 0.6076], ["Ga", 0.5005, 0.9995, 0.6137], ["Ga", 0.6651, 0.33, 0.613], ["Ga", 0.8276, 0.6657, 0.6172], ["Ga", 0.8292, 0.1657, 0.61], ["N", 0.1635, 0.6709, 0.5996], ["N", 0.3332, 1.0, 0.5999], ["N", 0.1581, 0.1664, 0.6002], ["N", 0.3259, 0.4957, 0.5997], ["N", 0.4939, 0.8318, 0.5988], ["N", 0.5008, 0.3324, 0.5979], ["N", 0.6606, 0.6585, 0.5987], ["N", 0.8281, 0.0001, 0.5966], ["N", 0.6617, 0.1638, 0.5972], ["N", 0.8301, 0.501, 0.6005], ["N", 0.9937, 0.8322, 0.6003], ["N", 0.9944, 0.3341, 0.5978], ["Ga", 0.1662, 0.6679, 0.557], ["Ga", 0.3333, 0.9988, 0.5569], ["Ga", 0.1644, 0.1669, 0.5568], ["Ga", 0.332, 0.4992, 0.5567], ["Ga", 0.4983, 0.8337, 0.5561], ["Ga", 0.5013, 0.3337, 0.5558], ["Ga", 0.6669, 0.6643, 0.5563], ["Ga", 0.8337, 0.0009, 0.555], ["Ga", 0.6656, 0.1662, 0.5557], ["Ga", 0.8329, 0.5007, 0.5574], ["Ga", 0.9989, 0.8324, 0.5575], ["Ga", 0.9998, 0.3339, 0.5558], ["N", 0.0, 0.5, 0.5425], ["N", 0.1667, 0.8333, 0.5425], ["N", 0.0, 0.0, 0.5425], ["N", 0.1667, 0.3333, 0.5425], ["N", 0.3333, 0.6667, 0.5425], ["N", 0.3333, 0.1667, 0.5425], ["N", 0.5, 0.5, 0.5425], ["N", 0.6667, 0.8333, 0.5425], ["N", 0.5, 0.0, 0.5425], ["N", 0.6667, 0.3333, 0.5425], ["N", 0.8333, 0.6667, 0.5425], ["N", 0.8333, 0.1667, 0.5425], ["Ga", 0.0, 0.5, 0.4997], ["Ga", 0.1667, 0.8333, 0.4997], ["Ga", 0.0, 0.0, 0.4997], ["Ga", 0.1667, 0.3333, 0.4997], ["Ga", 0.3333, 0.6667, 0.4997], ["Ga", 0.3333, 0.1667, 0.4997], ["Ga", 0.5, 0.5, 0.4997], ["Ga", 0.6667, 0.8333, 0.4997], ["Ga", 0.5, 0.0, 0.4997], ["Ga", 0.6667, 0.3333, 0.4997], ["Ga", 0.8333, 0.6667, 0.4997], ["Ga", 0.8333, 0.1667, 0.4997], ["N", 0.1667, 0.6667, 0.4857], ["N", 0.3333, 1.0, 0.4857], ["N", 0.1667, 0.1667, 0.4857], ["N", 0.3333, 0.5, 0.4857], ["N", 0.5, 0.8333, 0.4857], ["N", 0.5, 0.3333, 0.4857], ["N", 0.6667, 0.6667, 0.4857], ["N", 0.8333, 1.0, 0.4857], ["N", 0.6667, 0.1667, 0.4857], ["N", 0.8333, 0.5, 0.4857], ["N", 0.0, 0.8333, 0.4857], ["N", 1.0, 0.3333, 0.4857], ["Ga", 0.1667, 0.6667, 0.4429], ["Ga", 0.3333, 1.0, 0.4429], ["Ga", 0.1667, 0.1667, 0.4429], ["Ga", 0.3333, 0.5, 0.4429], ["Ga", 0.5, 0.8333, 0.4429], ["Ga", 0.5, 0.3333, 0.4429], ["Ga", 0.6667, 0.6667, 0.4429], ["Ga", 0.8333, 1.0, 0.4429], ["Ga", 0.6667, 0.1667, 0.4429], ["Ga", 0.8333, 0.5, 0.4429], ["Ga", 0.0, 0.8333, 0.4429], ["Ga", 1.0, 0.3333, 0.4429], ["N", 0.0, 0.5, 0.4289], ["N", 0.1667, 0.8333, 0.4289], ["N", 0.0, 0.0, 0.4289], ["N", 0.1667, 0.3333, 0.4289], ["N", 0.3333, 0.6667, 0.4289], ["N", 0.3333, 0.1667, 0.4289], ["N", 0.5, 0.5, 0.4289], ["N", 0.6667, 0.8333, 0.4289], ["N", 0.5, 0.0, 0.4289], ["N", 0.6667, 0.3333, 0.4289], ["N", 0.8333, 0.6667, 0.4289], ["N", 0.8333, 0.1667, 0.4289], ["Ga", 0.0, 0.5, 0.3862], ["Ga", 0.1667, 0.8333, 0.3862], ["Ga", 0.0, 0.0, 0.3862], ["Ga", 0.1667, 0.3333, 0.3862], ["Ga", 0.3333, 0.6667, 0.3862], ["Ga", 0.3333, 0.1667, 0.3862], ["Ga", 0.5, 0.5, 0.3862], ["Ga", 0.6667, 0.8333, 0.3862], ["Ga", 0.5, 0.0, 0.3862], ["Ga", 0.6667, 0.3333, 0.3862], ["Ga", 0.8333, 0.6667, 0.3862], ["Ga", 0.8333, 0.1667, 0.3862], ["N", 0.1667, 0.6667, 0.3722], ["N", 0.3333, 1.0, 0.3722], ["N", 0.1667, 0.1667, 0.3722], ["N", 0.3333, 0.5, 0.3722], ["N", 0.5, 0.8333, 0.3722], ["N", 0.5, 0.3333, 0.3722], ["N", 0.6667, 0.6667, 0.3722], ["N", 0.8333, 1.0, 0.3722], ["N", 0.6667, 0.1667, 0.3722], ["N", 0.8333, 0.5, 0.3722], ["N", 0.0, 0.8333, 0.3722], ["N", 1.0, 0.3333, 0.3722], ["H", 0.3333, 1.0, 0.3499], ["H", 0.1667, 0.1667, 0.3499], ["H", 0.3333, 0.5, 0.3499], ["H", 0.5, 0.8333, 0.3499], ["H", 0.6667, 0.6667, 0.3499], ["H", 0.6667, 0.1667, 0.3499], ["H", 0.8333, 0.5, 0.3499], ["H", 0.0, 0.8333, 0.3499], ["H", 1.0, 0.3333, 0.3499], ["Ga", 0.0046, 0.5035, 0.0009], ["Ga", 0.1749, 0.8365, 0.998], ["Ga", 0.0126, 0.0025, 0.9974], ["Ga", 0.1756, 0.3395, 0.001], ["Ga", 0.3393, 0.6723, 0.0026], ["Ga", 0.3442, 0.1695, 0.9988], ["Ga", 0.4992, 0.4993, 0.9999], ["Ga", 0.671, 0.8328, 0.9987], ["Ga", 0.5019, 0.9959, 0.0007], ["Ga", 0.6702, 0.3382, 0.0014], ["Ga", 0.8366, 0.6676, 0.0002], ["Ga", 0.8384, 0.1664, 0.0072], ["N", 0.1697, 0.6696, 0.0149], ["N", 0.3388, 0.0027, 0.0143], ["N", 0.177, 0.1717, 0.0127], ["N", 0.3381, 0.5057, 0.0157], ["N", 0.5093, 0.8358, 0.0155], ["N", 0.5043, 0.336, 0.0147], ["N", 0.6676, 0.6654, 0.0137], ["N", 0.842, 0.0007, 0.0136], ["N", 0.6698, 0.1675, 0.0134], ["N", 0.8364, 0.5001, 0.0147], ["N", 0.0073, 0.834, 0.0134], ["N", 0.0052, 0.3345, 0.0144], ["Ga", 0.1671, 0.6682, 0.0568], ["Ga", 0.333, 1.0, 0.0564], ["Ga", 0.1682, 0.1667, 0.0558], ["Ga", 0.3347, 0.5013, 0.0573], ["Ga", 0.5016, 0.8335, 0.0572], ["Ga", 0.4995, 0.3336, 0.0568], ["Ga", 0.6662, 0.6661, 0.0561], ["Ga", 0.8345, 0.9975, 0.0568], ["Ga", 0.665, 0.1664, 0.0572], ["Ga", 0.8337, 0.5007, 0.0569], ["Ga", 0.0017, 0.8333, 0.0558], ["Ga", 0.0025, 0.3354, 0.0575], ["N", 0.0, 0.5, 0.0707], ["N", 0.1667, 0.8333, 0.0707], ["N", 0.0, 0.0, 0.0707], ["N", 0.1667, 0.3333, 0.0707], ["N", 0.3333, 0.6667, 0.0707], ["N", 0.3333, 0.1667, 0.0707], ["N", 0.5, 0.5, 0.0707], ["N", 0.6667, 0.8333, 0.0707], ["N", 0.5, 0.0, 0.0707], ["N", 0.6667, 0.3333, 0.0707], ["N", 0.8333, 0.6667, 0.0707], ["N", 0.8333, 0.1667, 0.0707], ["Ga", 0.0, 0.5, 0.1135], ["Ga", 0.1667, 0.8333, 0.1135], ["Ga", 0.0, 0.0, 0.1135], ["Ga", 0.1667, 0.3333, 0.1135], ["Ga", 0.3333, 0.6667, 0.1135], ["Ga", 0.3333, 0.1667, 0.1135], ["Ga", 0.5, 0.5, 0.1135], ["Ga", 0.6667, 0.8333, 0.1135], ["Ga", 0.5, 0.0, 0.1135], ["Ga", 0.6667, 0.3333, 0.1135], ["Ga", 0.8333, 0.6667, 0.1135], ["Ga", 0.8333, 0.1667, 0.1135], ["N", 0.1667, 0.6667, 0.1275], ["N", 0.3333, 1.0, 0.1275], ["N", 0.1667, 0.1667, 0.1275], ["N", 0.3333, 0.5, 0.1275], ["N", 0.5, 0.8333, 0.1275], ["N", 0.5, 0.3333, 0.1275], ["N", 0.6667, 0.6667, 0.1275], ["N", 0.8333, 1.0, 0.1275], ["N", 0.6667, 0.1667, 0.1275], ["N", 0.8333, 0.5, 0.1275], ["N", 0.0, 0.8333, 0.1275], ["N", 1.0, 0.3333, 0.1275], ["Ga", 0.1667, 0.6667, 0.1703], ["Ga", 0.3333, 1.0, 0.1703], ["Ga", 0.1667, 0.1667, 0.1703], ["Ga", 0.3333, 0.5, 0.1703], ["Ga", 0.5, 0.8333, 0.1703], ["Ga", 0.5, 0.3333, 0.1703], ["Ga", 0.6667, 0.6667, 0.1703], ["Ga", 0.8333, 1.0, 0.1703], ["Ga", 0.6667, 0.1667, 0.1703], ["Ga", 0.8333, 0.5, 0.1703], ["Ga", 0.0, 0.8333, 0.1703], ["Ga", 1.0, 0.3333, 0.1703], ["N", 0.0, 0.5, 0.1843], ["N", 0.1667, 0.8333, 0.1843], ["N", 0.0, 0.0, 0.1843], ["N", 0.1667, 0.3333, 0.1843], ["N", 0.3333, 0.6667, 0.1843], ["N", 0.3333, 0.1667, 0.1843], ["N", 0.5, 0.5, 0.1843], ["N", 0.6667, 0.8333, 0.1843], ["N", 0.5, 0.0, 0.1843], ["N", 0.6667, 0.3333, 0.1843], ["N", 0.8333, 0.6667, 0.1843], ["N", 0.8333, 0.1667, 0.1843], ["Ga", 0.0, 0.5, 0.227], ["Ga", 0.1667, 0.8333, 0.227], ["Ga", 0.0, 0.0, 0.227], ["Ga", 0.1667, 0.3333, 0.227], ["Ga", 0.3333, 0.6667, 0.227], ["Ga", 0.3333, 0.1667, 0.227], ["Ga", 0.5, 0.5, 0.227], ["Ga", 0.6667, 0.8333, 0.227], ["Ga", 0.5, 0.0, 0.227], ["Ga", 0.6667, 0.3333, 0.227], ["Ga", 0.8333, 0.6667, 0.227], ["Ga", 0.8333, 0.1667, 0.227], ["N", 0.1667, 0.6667, 0.241], ["N", 0.3333, 1.0, 0.241], ["N", 0.1667, 0.1667, 0.241], ["N", 0.3333, 0.5, 0.241], ["N", 0.5, 0.8333, 0.241], ["N", 0.5, 0.3333, 0.241], ["N", 0.6667, 0.6667, 0.241], ["N", 0.8333, 1.0, 0.241], ["N", 0.6667, 0.1667, 0.241], ["N", 0.8333, 0.5, 0.241], ["N", 0.0, 0.8333, 0.241], ["N", 1.0, 0.3333, 0.241], ["H", 0.3333, 1.0, 0.2633], ["H", 0.1667, 0.1667, 0.2633], ["H", 0.3333, 0.5, 0.2633], ["H", 0.5, 0.8333, 0.2633], ["H", 0.6667, 0.6667, 0.2633], ["H", 0.6667, 0.1667, 0.2633], ["H", 0.8333, 0.5, 0.2633], ["H", 0.0, 0.8333, 0.2633], ["H", 1.0, 0.3333, 0.2633], ["O", 0.8058, 0.9472, 0.9065], ["O", 0.0785, 0.1152, 0.8675], ["Tm", 0.8696, 0.8429, 0.935], ["O", 0.7221, 0.1358, 0.9074], ["O", 0.9318, 0.9971, 0.6515], ["B", 0.6699, 0.2203, 0.9085], ["Tm", 0.8568, 0.52, 0.933], ["O", 0.1626, 0.8638, 0.6551], ["O", 0.3165, 0.6606, 0.7873], ["B", 0.675, 0.1643, 0.6541], ["O", 0.1288, 0.2865, 0.818], ["O", 0.8294, 0.6569, 0.9609], ["O", 0.4188, 0.0067, 0.7108], ["Tm", 0.2694, 0.6356, 0.7415], ["O", 0.418, 0.1833, 0.8184], ["O", 0.3343, 0.4828, 0.7452], ["B", 0.3307, 0.4356, 0.948], ["O", 0.4914, 0.9592, 0.9614], ["O", 0.9057, 0.7631, 0.7821], ["O", 0.0977, 0.4822, 0.8318], ["O", 0.1054, 0.0657, 0.8037], ["O", 0.325, 0.2759, 0.871], ["Tm", 0.8253, 0.5896, 0.8171], ["B", 0.5526, 0.978, 0.8431], ["Tm", 0.5563, 0.996, 0.7853], ["B", 0.0212, 0.5597, 0.7674], ["O", 0.7311, 0.3533, 0.8966], ["B", 0.3555, 0.8377, 0.9521], ["O", 0.341, 0.7039, 0.963], ["O", 0.4778, 0.4578, 0.653], ["O", 0.5921, 0.5108, 0.8594], ["O", 0.397, 0.1707, 0.9595], ["O", 0.3765, 0.3164, 0.7821], ["Tm", 0.5536, 0.293, 0.8568], ["O", 0.6465, 0.8459, 0.7944], ["O", 0.2006, 0.3877, 0.9621], ["O", 0.6311, 0.5428, 0.715], ["O", 0.0697, 0.8626, 0.7097], ["O", 0.5249, 0.7262, 0.8966], ["B", 0.6496, 0.8271, 0.7644], ["O", 0.9688, 0.9357, 0.7464], ["O", 0.3636, 0.8348, 0.92], ["O", 0.4538, 0.7154, 0.697], ["O", 0.5364, 0.1775, 0.9217], ["O", 0.4282, 0.5216, 0.8273], ["Tm", 0.848, 0.2764, 0.8071], ["O", 0.0029, 0.3734, 0.6952], ["B", 0.5291, 0.2307, 0.9487], ["B", 0.9984, 0.7459, 0.8812], ["B", 0.0861, 0.351, 0.8419], ["O", 0.5761, 0.4224, 0.8121], ["O", 0.7148, 0.1927, 0.771], ["B", 0.3325, 0.6842, 0.6806], ["O", 0.6825, 0.8195, 0.6469], ["O", 0.7789, 0.8853, 0.8383], ["Tm", 0.218, 0.0347, 0.8454], ["O", 0.6556, 0.3305, 0.9604], ["B", 0.7088, 0.4786, 0.7202], ["O", 0.7684, 0.3849, 0.8362], ["B", 0.4721, 0.776, 0.8762], ["B", 0.1896, 0.2469, 0.8696], ["Tm", 0.5835, 0.9516, 0.7034], ["B", 0.8007, 0.908, 0.6624], ["Tm", 0.2893, 0.4564, 0.7919], ["O", 0.0338, 0.9945, 0.9589], ["O", 0.7291, 0.7773, 0.7528], ["B", 0.5595, 0.5322, 0.8295], ["O", 0.6729, 0.6631, 0.8159], ["Tm", 0.4314, 0.3561, 0.737], ["O", 0.1717, 0.8601, 0.8177], ["B", 0.3986, 0.3233, 0.6649], ["Tm", 0.6106, 0.6511, 0.6805], ["Tm", 0.9318, 0.4472, 0.8676], ["Tm", 0.9441, 0.1552, 0.6874], ["B", 0.0306, 0.9558, 0.7193], ["O", 0.9643, 0.6594, 0.8561], ["O", 0.5556, 0.0296, 0.6546], ["O", 0.6694, 0.0918, 0.8323], ["O", 0.2221, 0.6793, 0.6952], ["Tm", 0.183, 0.5547, 0.9336], ["O", 0.3406, 0.659, 0.6519], ["O", 0.3038, 0.1037, 0.7366], ["O", 0.3693, 0.2983, 0.6931], ["O", 0.6957, 0.8463, 0.9596], ["Tm", 0.2435, 0.7144, 0.825], ["O", 0.1229, 0.8725, 0.8829], ["B", 0.4522, 0.3007, 0.8032], ["O", 0.8463, 0.5288, 0.713], ["O", 0.8226, 0.6647, 0.6574], ["Tm", 0.8419, 0.0497, 0.8675], ["O", 0.5751, 0.8715, 0.7482], ["O", 0.0291, 0.5409, 0.9062], ["O", 0.7663, 0.1406, 0.71], ["O", 0.6371, 0.3516, 0.734], ["O", 0.3513, 0.6868, 0.8626], ["O", 0.9058, 0.7037, 0.9042], ["O", 0.441, 0.9095, 0.8254], ["O", 0.9214, 0.1268, 0.7948], ["Tm", 0.6128, 0.9143, 0.9249], ["Tm", 0.4067, 0.5145, 0.8761], ["B", 0.0452, 0.4112, 0.6674], ["O", 0.8028, 0.1663, 0.6506], ["Tm", 0.8265, 0.3267, 0.7341], ["O", 0.3211, 0.4695, 0.9199], ["O", 0.6642, 0.281, 0.6519], ["O", 0.0187, 0.5063, 0.6528], ["O", 0.0011, 0.4986, 0.9615], ["O", 0.0499, 0.4631, 0.7539], ["B", 0.3723, 0.0284, 0.7374], ["B", 0.8644, 0.8185, 0.7613], ["B", 0.7033, 0.801, 0.8174], ["O", 0.0782, 0.0778, 0.7044], ["O", 0.4507, 0.4607, 0.9612], ["O", 0.9044, 0.4991, 0.7851], ["O", 0.561, 0.9194, 0.8696], ["O", 0.3382, 0.1986, 0.6492], ["O", 0.7721, 0.9084, 0.6914], ["O", 0.1751, 0.3677, 0.8674], ["B", 0.044, 0.147, 0.8046], ["O", 0.2314, 0.8501, 0.9591], ["O", 0.398, 0.0787, 0.8728], ["Tm", 0.1408, 0.913, 0.7765], ["O", 0.9409, 0.2644, 0.851], ["Tm", 0.0104, 0.677, 0.6826], ["Tm", 0.2572, 0.0471, 0.6876], ["Tm", 0.3057, 0.9893, 0.9132], ["O", 0.1095, 0.6976, 0.762], ["O", 0.3704, 0.9622, 0.7626], ["O", 0.1027, 0.335, 0.6539]]}, "definitions": "The barrier for holes is the channel's valence edge less the insulator's, and that for electrons is the insulator's conduction edge less the channel's. By our own rule, the glass's valence edge passes over one filled level for every 20 anions, which in oxides usually puts it 0.2 to 0.7 eV under the highest, and with nitrogen can put it further. Its conduction edge passes over up to as many empty levels that are spread over fewer than ten atoms.", "run_times": ["r²SCAN and HSE06 on the channel's crystal in our DFT code (4 atoms): 11 s on 16 vCPUs (Intel Xeon).", "melt, quench and vibrations of the glass with PET-MAD, 6 runs (110 atoms): 1,447 to 2,064 s each on 4 vCPUs (AMD EPYC, Intel Xeon).", "r²SCAN relaxation of the glass in our DFT code, 6 runs (110 atoms): 179 to 534 s each on 16 vCPUs (AMD EPYC).", "levels of the glass in our DFT code, once with HSE06 and twice with dielectric-dependent PBE0, 6 runs (110 atoms): 210 to 608 s each on 16 vCPUs (AMD EPYC, Intel Xeon).", "melt and quench of the insulator on the channel with PET-MAD, 10 runs (297 atoms): 772 to 1,518 s each on 16 vCPUs (AMD EPYC, Intel Xeon).", "r²SCAN relaxation of the stack in our DFT code, 10 runs (387 atoms): 386 to 984 s each on 16 vCPUs (AMD EPYC, Intel Xeon)."]}